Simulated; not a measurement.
{"fragment": "Hf(CH3NCH2)(N(CH3)2)", "formula": "HfC4H11N2", "face": "HfN(100)", "about": "Part of a network of reactions for the thermal atomic layer deposition of HfN on itself. The slab was cut from the crystal at rev-vdW-DF2's lattice (a = 4.529 Å), and is 6.9 Å thick, with its lowest 50% of atoms held and Hf and N outermost. In rev-vdW-DF2 it had the lowest surface energy of 6 endings with the film's own formula, of 6 low-index faces that aren't polar, each in its smallest cell. In rev-vdW-DF2's tests of this slab with Cl, CO and an adatom, a finer k-mesh than the energies' moved an energy of adsorption by up to 0.02 eV (1.1%), a wider cell (where the site was the same) by 0.01 eV (0.6%), and more held layers by 0.07 eV (3.0%), where the percentages are of those energies' mean size. Its low work function can bring the program's warning of density in the vacuum, but 7.5 Å more vacuum moved the energies of NH₃, NH₂ and Br by at most 0.001 eV (0.1% of their binding). Vibrations are taken on a rigid slab, so by the reduced mass the stretch of a bond to one of its N, other than H's, can be a quarter or more too low.", "method": "Plane-wave PAW DFT. rev-vdW-DF2 made the structures and vibrations, from starts that learned potentials proposed, and r²SCAN+rVV10, optB88-vdW and RPBE are single points on those structures. optB88-vdW is close kin to rev-vdW-DF2, so their agreement shows little, and RPBE has no dispersion, so it binds large fragments too weakly. A star marks what is adsorbed. Each fragment is alone in its cell on a clean face, where a film that grows is crowded and rough. Energies are electronic, with no zero-point energy unless they say so. The slab is Hf40N40, with its lowest 40 atoms held, in a cell of 1.03 nm² by 25 Å, with a dipole correction. Its k-mesh is 2×2 shifted for structures and 3×3 for energies, which are extrapolated from a Gaussian smearing of 0.2 eV. Each energy had a search for lower electronic states. rev-vdW-DF2's also tested for a magnet, and the other methods have spin only where it found one. Free molecules and solids were relaxed in rev-vdW-DF2 too, in cells and meshes of their own, and each method has one cutoff for them and the slab. Atoms count as bonded within 1.22 times the sum of their covalent radii plus 0.1 Å, and hollows of different stacking aren't told apart. Wavenumbers are with the slab held still, so by the reduced mass the stretch of a bond to one of its atoms is too low, by up to about half where that atom is much the lighter.", "search": "The learned potential PET-MAD relaxed 112 starts, which were made by docking it at random sites. It then tried 96 changes to the lowest. Another learned potential relaxed 144 more starts. DFT relaxed 3 of the proposed structures.", "known_errors": ["Against 9 binding energies of H, O and small molecules on Ru, Rh and Ir, derived from measurements, the mean absolute error was 0.33 eV (29% of the mean size) in rev-vdW-DF2, 0.49 (43%) in r²SCAN+rVV10, 0.33 (29%) in optB88-vdW and 0.29 (25%) in RPBE. In rev-vdW-DF2, all of them were too strong. RPBE's error is mostly that of NH₃ and two alkanes, which it binds too weakly or not at all. In rev-vdW-DF2, 7 differences between them of over 0.2 eV (0.61 on average) were 25% off, and 100% had the right sign. So rev-vdW-DF2 missed our pass mark (0.2 eV and 25%, with differences under 50% off and 85% right in sign). Trends between faces are barely tested. No measured case had a halogen, a precursor or a large ligand, or was on Mo or a compound.", "In all 26 whole reactions that were checked against tabulated enthalpies (of metal halides, carbonyls and RuO₄), all four methods put the way from the gaseous precursor to the film too far uphill, by a mean 1.6 to 1.9 eV a molecule (47% to 57% of the mean size). Their spread doesn't show this error, and how it's shared among the steps is unknown.", "A random 75 early fragments were searched again, about three times as hard and from another seed. In rev-vdW-DF2 that found a state over 0.1 eV lower (3% of a mean formation energy) in 6 of them, by at most 0.8 eV. The larger ones among them had had about 50 to 65 starts on PET-MAD, where later ones have 112."], "first_starts_that_became_something_else_on_PET-MAD": {"HfH(N(CH3)2)(CH3NCH)*": 2}, "formation_energy_eV": {"reaction": "Hf(solid) + 4 CH4(g) + 2 NH3(g) → Hf(CH3NCH2)(N(CH3)2)* + 5.5 H2(g)", "rev-vdW-DF2": 1.73, "r²SCAN+rVV10": 1.78, "optB88-vdW": 1.35, "RPBE": 3.89, "range": "2.54 eV, 116% of their mean size (0.43 eV without RPBE)", "signs": "agree"}, "in_rev-vdW-DF2": {"bonded": "Hf to 4 Hf and 1 N; C to 1 Hf; N to 1 Hf", "bonds_to_the_slab_Å": {"Hf1–N(s)": [2.15], "Hf1–Hf(s)": [3.14, 3.16, 3.18, 3.19], "C2–Hf(s)": [2.4], "N14–Hf(s)": [2.36]}, "own_bonds_Å": {"Hf1–C2": 2.49, "Hf1–N5": 2.0, "C2–N5": 1.45, "N5–C6": 1.44, "Hf1–N14": 2.22, "C10–N14": 1.47, "N14–C15": 1.47}, "bader_charge_e": -0.5, "bader_charges_e": {"Hf1": 1.38, "C2": -0.17, "N5": -1.2, "C6": 0.38, "C10": 0.3, "N14": -1.23, "C15": 0.3}, "work_function_eV": {"clean": 2.87, "with_it": 3.18}, "d_band_centre_of_the_bonded_atoms_when_clean_eV": 1.44, "largest_move_of_a_slab_atom_Å": 0.17, "wavenumbers_cm-1": "48 73 79 90 121 136 144 156 164 210 229 238 245 254 270 278 377 385 476 529 592 886 898 1025 1046 1061 1076 1097 1111 1144 1157 1199 1203 1364 1372 1389 1399 1409 1423 1423 1437 1443 1449 2713 2728 2779 2785 2856 2885 2896 2899 2973 2985 2993", "poses_and_their_eV_above_it_on_the_structures_mesh": [["Hf to 4 Hf and 1 N; C to 1 Hf; N to 1 Hf", 0.0], ["Hf to 4 Hf and 1 N; N to 1 Hf (×2)", 0.01], ["Hf to 4 Hf and 1 N; C to 1 Hf; N to 1 Hf (×2)", 0.07]], "structure_Å": "Hf1 0.00 0.00 2.13; C2 2.21 -1.10 2.42; H3 2.41 -2.20 2.51; H4 3.21 -0.59 2.48; N5 1.34 -0.63 3.48; C6 1.80 -0.81 4.83; H7 2.76 -0.28 4.99; H8 1.06 -0.41 5.54; H9 1.97 -1.88 5.06; C10 -3.07 0.19 2.91; H11 -3.01 -0.86 2.58; H12 -3.03 0.21 4.02; H13 -4.07 0.60 2.63; N14 -1.98 0.98 2.32; C15 -2.00 2.33 2.92; H16 -1.99 2.28 4.02; H17 -2.93 2.88 2.63; H18 -1.13 2.90 2.58; Hf(s) 1.08 2.07 -0.04; Hf(s) 2.08 -1.05 0.03; Hf(s) -2.06 1.02 -0.04; Hf(s) -1.02 -2.11 -0.04; N(s) 0.02 -0.02 -0.02"}, "run_times": ["a search for a fragment's poses with the learned potential PET-MAD (98 atoms): 578 s on 16 vCPUs (Intel Xeon).", "relaxations with a learned potential, and not DFT (98 atoms): 36 s on one shared H100.", "rev-vdW-DF2 relaxation of a slab, 4 runs (80 to 98 atoms): 41 to 1,145 s each on 16 vCPUs (AMD EPYC, Intel Xeon).", "rev-vdW-DF2 single point on a slab, with a search for lower electronic states, 4 runs (80 to 98 atoms): 50 to 738 s each on 16 vCPUs (AMD EPYC, Intel Xeon).", "r²SCAN+rVV10 single point on a slab, with a search for lower electronic states, 2 runs (80 to 98 atoms): 185 to 375 s each on 16 vCPUs (AMD EPYC).", "optB88-vdW single point on a slab, with a search for lower electronic states, 2 runs (80 to 98 atoms): 68 to 119 s each on 16 vCPUs (AMD EPYC).", "RPBE single point on a slab, with a search for lower electronic states, 2 runs (80 to 98 atoms): 60 to 64 s each on 16 vCPUs (AMD EPYC).", "rev-vdW-DF2 force constants of an adsorbate by finite differences in the DFT code, 3 runs (98 atoms): 607 to 1,823 s each on 16 vCPUs (AMD EPYC, Intel Xeon)."]}